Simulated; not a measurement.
{"material": "amorphous Al₀.₆Hf₀.₄O₁.₇ on InGaAs₂", "family": "amorphous oxides melted in DFT on cubic channels", "design": {"channel": "InGaAs2", "host": "Al", "guest": "Hf", "share": 0.4, "nitrogen": 0}, "what": "band alignment of amorphous Al₀.₆Hf₀.₄O₁.₇ and InGaAs₂(001), as the mean of 4 stacks", "method": "A stack is periodic, with two abrupt interfaces on InGaAs₂(001), and has no native oxide, interlayer, hydrogen or fixed charge. Both of the channel's faces end in Ga and In. The insulator has just enough extra anions to take the electrons of the faces' cut bonds. The channel is an unstrained, ordered cell of eight atoms, and not a random alloy. The insulator was first melted and quenched between the faces by the learned potential PET-MAD. It was melted again by Langevin dynamics in r²SCAN (420 eV, Γ point, steps of 3 fs, every mass set to 25 u), for 3.6 ps at 4500 K, and cooled over 8.1 ps. The channel was held as the potential had left it, and its outer three planes were freed below 1100 K. Then r²SCAN relaxed it for up to about eight steps at one k-point, with the channel's inner planes held, and lined up the two sides by the potentials at their atoms. The insulator's edges are medians over 6 cells of the glass alone, which PET-MAD quenched and r²SCAN relaxed. They are from PBE0 with 1/ε∞ of exact exchange, in one snapshot of PET-MAD's zero-point and 300 K vibrations. The channel's edges are HSE06's at r²SCAN's lattice, with the valence edge raised as spin–orbit coupling raises r²SCAN's. The code is our DFT code, but for the channel's lattice and spin–orbit shift and the glass's ε∞, which are VASP's. The optical permittivity is from r²SCAN in VASP.", "check_against_measurements": {"summary": "This method failed its check, on eight pairs whose measured values were already known, all by internal photoemission in one group. The insulator's conduction edge over the channel's valence edge was 0.46 eV off about its mean miss (root mean square), where 0.35 was asked. The same stacks gave about 0.6 without the DFT melt, and one value for every pair would give 0.22. The edge lay 0.4 eV too low on silicon, on average, with ZrO₂'s 0.9 eV too low, and 0.4 eV too high on Ge and GaAs. Barriers for holes weren't scored. The channel's gap, which the barrier for electrons subtracts, is unchecked, as are the density, the permittivity and the bonds.", "properties": {}}, "caveats": ["The channel's faces keep much of the shape that the potential gave them. In trials, about three quarters of silicon's bonds to the insulator outlasted the DFT melt, and a third of Ge's and GaAs's. A silica-rich glass may melt only in part, as half or more of a silica layer's bonds outlasted it too.", "A stack has a gap if r²SCAN gives it over 0.3 eV at its one k-point. The others are averaged in, and the mean is unsound if they are the majority.", "By our own rule, a cell is partly crystallised if its cations' strongest Bragg peak is over half a perfect crystal's. Glassy ones have 0.15 to 0.4 of it, and some lie between.", "The hybrid's gaps of these glasses can miss those of real films by about 2 eV either way. Silica's is 9.9 eV against a measured 8.9 (Afanas'ev and Stesmans, 2000)."], "against_photoemission": "This very pair wasn't compared. In the check's Al₂O₃ on InGaAs₂, without the DFT melt, the insulator's conduction edge over the channel's valence edge is 0.27 eV below one group's measured value, and the barrier for holes is 1.33 eV above what follows from that group's gap of the insulator. This design may miss by another amount.", "percent_of_stacks_with_a_gap": 75.0, "channel_gap_ev": 0.52, "values": {"electron_barrier_ev": 2.966, "hole_barrier_ev": 3.324, "insulator_gap_ev": 6.811, "density_g_cm3": 5.74, "optical_permittivity": 3.253}, "standard_errors_of_sampling": {"electron_barrier_ev": 0.215, "hole_barrier_ev": 0.227, "insulator_gap_ev": 0.089, "density_g_cm3": 0.064, "optical_permittivity": 0.026}, "standard_deviation_between_stacks_ev": 0.422, "with_the_glass_edges_from": {"r2scan": {"electron_barrier_ev": 2.288, "hole_barrier_ev": 1.792}, "hse06": {"electron_barrier_ev": 2.508, "hole_barrier_ev": 2.575}, "dielectric_dependent_pbe0_at_rest": {"electron_barrier_ev": 3.057, "hole_barrier_ev": 3.33}}, "partly_crystallised_but_counted_with_the_rest": {"stacks": "0 of 4", "cells_of_the_glass": "0 of 6"}, "without_the_dft_melt": {"electron_barrier_ev": 2.999, "hole_barrier_ev": 3.292}, "definitions": "The barrier for holes is the channel's valence edge less the insulator's, and that for electrons is the insulator's conduction edge less the channel's. By our own rule, the glass's valence edge passes over one filled level for every 20 anions, which in oxides usually puts it 0.2 to 0.7 eV under the highest, and with nitrogen can put it further. Its conduction edge passes over up to as many empty levels that are spread over fewer than ten atoms.", "run_times": ["r²SCAN and HSE06 on the channel's crystal in our DFT code (8 atoms): 279 s on 16 vCPUs (AMD EPYC).", "melt, quench and vibrations of the glass with PET-MAD, 6 runs (108 atoms): 1,012 to 2,528 s each on 4 vCPUs (AMD EPYC, Intel Xeon).", "r²SCAN relaxation of the glass in our DFT code, 6 runs (108 atoms): 90 to 277 s each on 16 vCPUs (AMD EPYC, Intel Xeon).", "levels of the glass in our DFT code, once with HSE06 and twice with dielectric-dependent PBE0, 6 runs (108 atoms): 257 to 540 s each on 16 vCPUs (AMD EPYC, Intel Xeon).", "melt and quench of the insulator on the channel with PET-MAD, 4 runs (254 atoms): 595 to 984 s each on 16 vCPUs (Intel Xeon).", "r²SCAN dynamics of the stack in our DFT code, 156 runs (254 atoms): 1,108 to 6,484 s each on 16 vCPUs (AMD EPYC, Intel Xeon).", "r²SCAN relaxation of the stack in our DFT code, 8 runs (254 atoms): 328 to 532 s each on 16 vCPUs (AMD EPYC, Intel Xeon)."]}